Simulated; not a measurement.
{"formula": "IrO2", "space_group": "P4_2/mnm", "property": "dilute substitutional solute", "of": {"solute": "Sc", "on_the_site_of": "Ir"}, "method": {"name": "r²SCAN supercell, relaxed in a fixed cell and corrected for its strain", "program": "dft", "known_error": "In pure non-magnetic metals, plain r²SCAN missed 22 measured heats of solution by 0.13 eV on average and up to 0.5, 32 changes of volume by 0.6 Å³ and up to 3.8, with transition metals' the worst, and 18 bindings with a vacancy by 0.07 eV and up to 0.2, and all three heats at saturation were 0.3 to 0.7 eV too high; no compound was checked."}, "notes": ["One atom of Sc took the place of one of Ir in a supercell of 72 atoms that repeats every 9.5 Å, and the atoms were relaxed in the fixed cell.", "No site between the atoms was calculated. Each relaxation kept its starting symmetry, so a lower form with less would have been missed. Zero-point motion and the entropy of vibrations are left out.", "The values leave out spin–orbit coupling."], "values": {"replaces": "Ir", "heat_of_solution_from_its_element_eV": -7.35, "chemical_potential_of_the_replaced_atom_for_that_heat_from_its_element_eV": -0.65, "heat_of_solution_at_saturation_eV": 0.65, "change_of_volume_Å3_per_solute_atom": 3.5}, "structure": {"cell": {"a": 4.487, "c": 3.162}, "sites": [["Ir", "2a", 0, 0, 0], ["O", "4f", 0.3087, 0.3087, 0]], "relaxed_in": "r²SCAN", "starting_structure": "a measured one from the Crystallography Open Database"}, "ground_state": {"method": "r²SCAN", "program": "dft", "energy_above_hull_meV_per_atom": 0, "magnetic_order": "none"}, "notes_on_the_results": {"notes": ["Its heat of solution on Ir is −7.35 eV, counted from hcp Sc (space group P6_3/mmc, ferromagnetic in r²SCAN, unlike the real metal; the moments lower it by about 40 meV per atom), so dissolving it gives off heat. That is for the growth of the host that favours the solute most, with a chemical potential, counted from the element at 0 K, of −0.65 eV for Ir, in equilibrium with O₂ gas at 1000 K and 1 bar. At saturation the heat on Ir is 0.65 eV, with chemical potentials, counted from the elements at 0 K, of −7.99 eV for Sc and −0.65 eV for Ir, in equilibrium with O₂ gas at 1000 K and 1 bar and solid Sc₂O₃ from the Materials Project. The higher that is, the less dissolves there. The other elements' sites weren't calculated, and may be cheaper.", "Relaxing moves the nearest atoms: 6 O by 0.07 Å outwards on average. By the cell's stress and the host's bulk modulus, each atom of Sc would swell the crystal by 3.5 Å³, or 33% of a mean atom's volume. For the fixed cell's strain, 0.01 eV has been taken off its energy there. The Sc has next to no moment."]}, "run_times": {"this_property": ["Choice of a supercell: 2 s on 16 vCPUs (AMD EPYC).", "r²SCAN single point, 5 runs: from 12 s (6 atoms, 2,160 k-points) to 3.7 min (72 atoms, 180 k-points) on 16 vCPUs (AMD EPYC), summing to 5.7 min.", "r²SCAN relaxation in a fixed cell, 2 runs (72 atoms, 3×3×3 k-mesh): 32 s (4 steps) and 46 s (6 steps) on 16 vCPUs (AMD EPYC).", "Together these used 1.9 vCPU-hours.", "Its runs, timed or not, include those on the perfect crystal, but not any shared ones behind its elements' energies and its competing phases."]}}